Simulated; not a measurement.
{"title": "Infrared bands of the groups that end β-Si₃N₄(0001) with 6.0 F and 6.0 NH per nm²", "sort": "a face's ending", "surface": "β-Si₃N₄(0001) with 6.0 F and 6.0 NH per nm²", "series": [{"series": "faces that are ended with F", "what_changes": "the surface", "here": "β-Si₃N₄(0001) with 6.0 F and 6.0 NH per nm²"}], "method": {"structures": "The slab was cut from the bulk crystal, with five atomic planes. Its lowest layers are held at the bulk's places, and their cut bonds are capped with H. Its top was annealed with the learned potential PET-MAD-S 1.6, and r²SCAN+rVV10 then chose among several forms. The crystal's own narrow channels run straight through the slab, to its held back. Its lowest empty level lies at its back. r²SCAN+rVV10 in our DFT code relaxed the slab. The periodic cell is 13.16 by 13.16 Å at 120°, with about 10 Å of vacuum along z. For this record each method relaxed all but the 60 held atoms again, in that same cell, by our quasi-Newton optimiser on VASP's forces, to 0.015 eV/Å unless a doubt says otherwise.", "dft": "Plane-wave PAW DFT in VASP 6.6.1, with a cutoff of 520 eV, the Γ point alone, Gaussian smearing of 0.01 eV, a dipole correction, and no spin unless a note says so. A value is r²SCAN+rVV10's unless it names another method.", "vibrations": "Each method's force constants are from central differences of its forces, at ±0.03 Å, or ±0.015 Å for an H on C, N, O, F or another H. Only the atoms whose positions are listed move: the top's ending groups, and usually the atoms that hold them. The others are held in place, and atoms that a translation of the slab relates share their constants.", "bands": "A band gathers nearby modes with one assignment, and gives their summed intensity and their mean wavenumber, weighted by the intensities of r²SCAN+rVV10's modes. Another method's modes, and those with every moving H replaced by D, are matched by overlap, and left out where that is poor. Modes under 300 cm⁻¹ aren't given, nor the slab's own, nor most that are dark because like groups move out of phase. A band's coupling is the kinetic energy that the held neighbours would have as free masses, as a share of its own. It's stated from 4%, where the band is less sure, and the band is left out from 8%, or from 30% for a ligand's own motion. Some that are given still lie among the slab's own phonons, and would mix with them.", "assignments": "Our code makes the assignments, by each bond's share of the potential energy and the bends' kinetic energies. Shares are rough for bends, and for bonds in a ring or a bridge, so a name with a share under half is unsure too. “On” lists a group's bonded neighbours, and a dash says nothing of a bond's order. Symmetric and antisymmetric compare a bridge's bonds to like atoms, and otherwise the like bonds of the atom that is named first. A skeletal bend changes the directions of the named atom's bonds to heavy atoms. Its share is scaled down above 1100 cm⁻¹, where such motion is mostly recoil. A group is called hydrogen-bonded if its H points towards a C, N, O or F within 2.2 Å, and weakly so within 2.6 Å. Those limits are 2.3 and 2.9 Å for a heavier chalcogen or halogen, and 1.8 and 2.05 Å for a hydride. A force constant is the Cartesian one between the bond's two atoms, along the bond, and not a valence one.", "intensities": "An intensity is the usual double-harmonic one, per mole of cells, for only the named directions of the field. The normal one is from the slope of the whole cell's dipole, so it includes the slab's screening, and is that for a field in the vacuum. The in-plane one sums both directions, from PBEsol's Born charges by perturbation theory, with no dipole correction. These are rough on so few k-points, and what their sum misses zero by is taken off the slab's own heavy atoms.", "anharmonicity": "“With anharmonicity” is an estimate for stretches of H, which takes each bond as a Morse oscillator whose exponent is from DFT's forces at ±0.06 Å, with one exponent for all of a carbon's H. It's rough for hydrogen-bonded groups."}, "known_errors": ["Against 27 measured bands of groups on oxides and nitrides, mostly as powders or films, r²SCAN+rVV10's wavenumbers (with anharmonicity for stretches of H, and otherwise harmonic) are a median 1.5% off, or 27 cm⁻¹, with 11 too high. 25 are within 6%, and the worst is 9% off. Of 24 differences of 20 cm⁻¹ or more between like bands, 19 have the right sign, and their median error is 60%. 2 more measured bands couldn't be matched with a calculated one. 1 hadn't finished, and couldn't turn the verdict. That missed our marks, which were a median of 2.5%, nine in ten within 6%, four signs in five, and differences to 50%.", "Intensities weren't checked on surfaces. In 21 measured bands of 8 small gases, r²SCAN+rVV10's are a median 18% off, and lie between 0.7 and 1.6 times the measured ones, which are themselves unsure by 10 to 20%.", "On 10 structures, letting one more shell of atoms move moved the bands above 1200 cm⁻¹ by a median of under 0.1% (at most 0.9%), and moved or split the lower ones by a median 0.7% (at most 7.4%). The former's intensities of over 10 km/mol changed by a median of under 1% (at most 87%).", "On 10 structures, a cutoff of 800 eV with finer grids (or on a metal a finer k-mesh and semicore shells) moved the bands above 1200 cm⁻¹ by a median 0.4% (at most 0.9%), and moved or split the lower ones by a median 0.2% (at most 2.1%). The former's intensities of over 10 km/mol changed by a median 3% (at most 25%).", "Wavenumbers are unscaled, and are for this one structure at rest, with its periodic images moving in phase. Overtones, Fermi resonances, line widths, temperature, other conformers and sites, and coupling to groups that are held are all left out."], "on_this_surface": {"moving_atoms": "Si₉N₉H₉F₉", "modes_given": "36 of 108", "bands": [{"assignment": "N–H stretch of weakly hydrogen-bonded NH on two Si", "at": "N97 N98 N99 N100 N101 N102 N103 N104 N105", "modes": 9, "harmonic_per_cm": {"r²SCAN+rVV10": 3532, "rev-vdW-DF2": 3428, "PBEsol": 3450}, "range_per_cm": [3531, 3535], "with_anharmonicity_per_cm": 3376, "harmonic_with_D_per_cm": 2581, "normal_intensity_km_per_mol": {"r²SCAN+rVV10": 150, "rev-vdW-DF2": 140, "PBEsol": 160}, "in_plane_intensity_km_per_mol": {"PBEsol": 240}, "bond_Å": {"r²SCAN+rVV10": 1.014, "rev-vdW-DF2": 1.023, "PBEsol": 1.023}, "force_constant_eV_per_Å2": 41.4, "hydrogen_bond": "2.27 Å from H to F"}, {"assignment": "bend of NH on two Si", "at": "N97 N98 N99 N100 N101 N102 N103 N104 N105", "share_percent": 76, "mixed_with": "antisymmetric Si–N stretch of NH on two Si (21%)", "modes": 9, "harmonic_per_cm": {"r²SCAN+rVV10": 1181, "rev-vdW-DF2": 1155, "PBEsol": 1137}, "range_per_cm": [1173, 1199], "by_field_per_cm": {"normal": 1199, "in_plane": 1180}, "normal_intensity_km_per_mol": {"r²SCAN+rVV10": 180, "rev-vdW-DF2": 160, "PBEsol": 170}, "in_plane_intensity_km_per_mol": {"PBEsol": 3100}}, {"assignment": "antisymmetric Si–N stretch of NH on two Si", "at": "N97 N98 N99 N100 N101 N102 N103 N104 N105", "share_percent": 74, "mixed_with": "bend of NH on two Si (10%); Si–F stretch of F on Si (7%)", "modes": 9, "harmonic_per_cm": {"r²SCAN+rVV10": 962, "rev-vdW-DF2": 940, "PBEsol": 940}, "range_per_cm": [956, 973], "by_field_per_cm": {"normal": 956, "in_plane": 962}, "normal_intensity_km_per_mol": {"r²SCAN+rVV10": 25, "rev-vdW-DF2": 15, "PBEsol": 13}, "in_plane_intensity_km_per_mol": {"PBEsol": 3000}, "bond_Å": {"r²SCAN+rVV10": 1.695, "rev-vdW-DF2": 1.703, "PBEsol": 1.701}, "force_constant_eV_per_Å2": 22.3}, {"assignment": "Si–F stretch of F on Si", "at": "F133 F134 F135 F136 F137 F138 F139 F140 F141", "mixed_with": "antisymmetric Si–N stretch of NH on two Si (8%); motion of the slab's own bonds (7%)", "modes": 9, "harmonic_per_cm": {"r²SCAN+rVV10": 884, "rev-vdW-DF2": 845, "PBEsol": 858}, "range_per_cm": [873, 908], "by_field_per_cm": {"normal": 908, "in_plane": 874}, "harmonic_with_D_per_cm": 887, "normal_intensity_km_per_mol": {"r²SCAN+rVV10": 280, "rev-vdW-DF2": 270, "PBEsol": 260}, "in_plane_intensity_km_per_mol": {"PBEsol": 580}, "bond_Å": {"r²SCAN+rVV10": 1.596, "rev-vdW-DF2": 1.614, "PBEsol": 1.608}, "force_constant_eV_per_Å2": 28.2}], "strongest_left_out_for_their_coupling": ["bend of NH on two Si", "skeletal bend at Si on F and three N", "symmetric Si–N stretch of NH on two Si"], "agreement": "rev-vdW-DF2's wavenumbers lie a mean 3.0% below r²SCAN+rVV10's, and it agrees on the order of 1 of 1 pair of bands 20 to 200 cm⁻¹ apart. PBEsol's wavenumbers lie a mean 2.8% below r²SCAN+rVV10's, and it agrees on the order of 1 of 1 pair of bands 20 to 200 cm⁻¹ apart.", "positions_Å": "Si85 1.55 2.22 11.73; Si86 8.13 -1.58 11.73; Si87 1.55 -5.38 11.73; Si88 3.89 4.03 11.73; Si89 10.46 0.23 11.73; Si90 3.89 -3.57 11.73; Si91 1.15 5.15 11.73; Si92 7.73 1.35 11.73; Si93 1.15 -2.45 11.73; N97 6.44 -1.45 11.69; N98 -0.14 -5.24 11.69; N99 -0.14 2.35 11.69; N100 4.61 2.50 11.69; N101 11.19 -1.30 11.69; N102 4.61 -5.10 11.69; N103 2.11 -1.05 11.69; N104 2.11 6.54 11.69; N105 8.69 2.74 11.69; H124 4.64 1.98 12.56; H125 11.22 -1.82 12.56; H126 4.64 -5.62 12.56; H127 2.55 -0.77 12.56; H128 2.55 6.83 12.56; H129 9.12 3.03 12.56; H130 5.97 -1.21 12.56; H131 -0.61 -5.01 12.56; H132 -0.61 2.59 12.56; F133 2.05 1.40 13.00; F134 8.62 -2.40 13.00; F135 2.05 -6.20 13.00; F136 4.35 4.87 13.00; F137 10.93 1.07 13.00; F138 4.35 -2.73 13.00; F139 0.19 5.13 13.00; F140 6.77 1.33 13.00; F141 0.19 -2.47 13.00"}, "run_times": ["r²SCAN+rVV10 relaxation in VASP, after a rough warm-up in PBEsol (141 atoms): 533 s on 32 vCPUs (AMD EPYC).", "r²SCAN+rVV10 force constants and dipole derivatives by finite differences in VASP, after a rough warm-up in PBEsol, 5 runs (141 atoms): 1,481 to 12,478 s each on 32 vCPUs (AMD EPYC, Intel Xeon).", "rev-vdW-DF2 relaxation in VASP, after a rough warm-up in PBEsol (141 atoms): 784 s on 16 vCPUs (AMD EPYC).", "rev-vdW-DF2 force constants and dipole derivatives by finite differences in VASP, after a rough warm-up in PBEsol, 5 runs (141 atoms): 896 to 5,063 s each on 16 vCPUs (AMD EPYC).", "PBEsol relaxation in VASP, after a rough warm-up in PBEsol (141 atoms): 558 s on 16 vCPUs (AMD EPYC).", "PBEsol force constants and dipole derivatives by finite differences in VASP, after a rough warm-up in PBEsol, 5 runs (141 atoms): 1,017 to 1,621 s each on 16 vCPUs (AMD EPYC, Intel Xeon).", "PBEsol Born charges by perturbation theory in VASP, after a rough warm-up in PBEsol (141 atoms): 3,537 s on 16 vCPUs (AMD EPYC)."]}